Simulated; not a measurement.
{"formula": "ThCl4", "space_group": "I4_1/amd", "property": "point defect", "of": {"defect": "O on Cl's site"}, "method": {"name": "DD-RSH-CAM supercell at one k-point, with the atoms held where r²SCAN+rVV10 left them after a search in PBEsol, and corrected for its size", "program": "VASP 6.6.1, with our DFT code for the band gap and the permittivities, and pydefect 0.10.1 for the correction", "known_error": "Four deep acceptors' levels were 0.4 to 1.2 eV deeper than measured."}, "notes": ["Charges from +1 to −1 were calculated, in a supercell of 50 atoms whose images lie 11.3 Å apart. There, at one mean-value k-point, away from Γ, VASP relaxed ten defect structures with PBEsol, and then, with r²SCAN+rVV10, the best at each charge that the defect held. A relaxation stops, often at its first step in the second functional, once it is predicted to gain under 4 meV more in the first or 8 meV in the second, and that gain is counted. One that runs out of steps may have up to 50 meV left. The size correction (after Kumagai and Oba) uses a static permittivity of 6.5 to 11.2 by axis.", "Only the nearest neighbours are listed, so longer bonds may be left out.", "The remaining notes are on the crystal's structure and ground state.", "A real form can lie above another if it is made at high pressure or temperature. DFT can also misrank two forms, as r²SCAN puts rutile above anatase, and hcp Co above bcc.", "The gap of a halide in r²SCAN+rVV10 is typically 25 to 35% too narrow, by our tests.", "With spin–orbit coupling a gap in r²SCAN+rVV10 is usually too narrow, so it needn't be nearer the real one than the gap without."], "caution": "Some of these results are doubtful; see the notes after them.", "structure": {"origin_choice": 2, "cell": {"a": 8.508, "c": 7.46}, "sites": [["Th", "4a", 0, 0.75, 0.125], ["Cl", "16h", 0, 0.0629, 0.2024]], "relaxed_in": "r²SCAN+rVV10", "starting_structure": "a measured one from the Crystallography Open Database"}, "values": {"host_band_gap_eV": 6.77, "stable_charges": [1, -1], "transition_levels": [{"charges": "+1/-1", "above_valence_band_eV": 1.95, "below_conduction_band_eV": 4.82}]}, "ground_state": {"method": "r²SCAN+rVV10", "program": "our DFT code", "energy_above_hull_meV_per_atom": 14, "magnetic_order": "none"}, "notes_on_the_results": {"notes": ["VASP then ran DD-RSH-CAM on three of the defect's structures and on the perfect cell, with the atoms held. Those are the states that were stable in r²SCAN or might become so, and the hybrid hasn't tested any other charge. The valence-band top is the perfect cell's highest level, moved by r²SCAN's step from its k-point to the true top, and the gap of 6.8 eV is DD-RSH-CAM's by our DFT code. These values leave out spin–orbit coupling, which narrows the ground state's gap by 0.13 eV. DD-RSH-CAM's share of exact exchange falls from 100% at short range to 28% at long range, which is the inverse of the crystal's electronic permittivity, and is half way between at 0.4 Å. Where a band edge is made of f levels, DD-RSH-CAM's gap can be far too wide. In our tests of CeO₂ and ThO₂, whose f shells are empty, it is 5.0 and 7.3 eV, where HSE06 gives 3.6 and 6.1.", "As the Fermi level rises through the gap, the defect's charge goes from +1 to −1. (+1/−1) lies 1.95 eV above the valence-band top and 4.82 eV below the conduction-band bottom. It takes more than one electron at once (negative U), and there the charge 0 lies 0.23 eV higher.", "Counting from the valence-band top, the study from r²SCAN+rVV10's energies, in HSE06's gap of 5.3 eV, has (+1/−1) at 0.97 eV. That puts (+1/−1) 4.34 eV below HSE06's conduction-band bottom.", "At a charge of −1, it has 2 Th at 2.11 to 2.20 Å and 2 Cl at 2.88 to 3.35 Å, where Cl had 2 Th at 2.72 to 2.92 Å and 2 Cl at 3.19 Å, and lies 0.6 Å off the site. At a charge of +1, it has 1 Cl at 1.75 Å and 2 Th at 2.45 Å, where Cl had 2 Th at 2.72 to 2.92 Å and 2 Cl at 3.19 Å (of which 1 Cl is now 3.92 Å away), and lies 1.7 Å off the site.", "At a charge of +1, DD-RSH-CAM leaves a force of 1.6 eV/Å, net of any in the perfect cell, on an atom, so that state might gain up to some tenths of an eV by relaxing.", "Much of the conduction-band bottom lies on Th, whose 5f levels r²SCAN+rVV10 misplaces, so the defect's levels are less sure than usual.", "The remaining notes are on the crystal's structure and ground state.", "The crystal lies 14 meV per atom above another structure of this formula, one from the Materials Project in space group I4_1/a."]}, "run_times": {"this_property": ["Our DFT code, r²SCAN DFPT permittivity and Born charges with their ground state (10 atoms, 32 k-points, further k-points of its own for the field's response): 18 s on 4 vCPUs (AMD EPYC).", "Our DFT code, RPA@r²SCAN dielectric matrix at one q-point with its ground state (10 atoms, 3 k-points, 1,126 empty bands, 150 eV screening cutoff): 14 s on 16 vCPUs (AMD EPYC).", "Our DFT code, DD-RSH-CAM single point (10 atoms, 3×3×3 k-mesh): 17 s on 16 vCPUs (AMD EPYC).", "Our DFT code, DD-RSH-CAM's screened stand-in single point with band energies, 2 runs (10 atoms, 3×3×3 k-mesh): 22 s (bands at 1 k-point) and 59 s (bands at 2 k-points) on 16 vCPUs.", "Our DFT code, r²SCAN single point, 2 runs (10 atoms): 5 s (32 k-points) and 11 s (144 k-points) on 4 vCPUs (AMD EPYC).", "Our DFT code, r²SCAN single point with band energies, 3 runs (10 atoms, 32 k-points): from 6 s (bands at 17 k-points) to 11 s (bands at 18 k-points) on 4 vCPUs (AMD EPYC), summing to 25 s.", "Our DFT code, HSE06 single point with band energies, 2 runs (10 atoms, 3×3×3 k-mesh): 25 s (bands at 1 k-point) and 33 s (bands at 2 k-points) on 16 vCPUs (AMD EPYC).", "Our DFT code, r²SCAN single point with band energies (10 atoms, 4×4×4 k-mesh, bands at 4 k-points): 8 s on 4 vCPUs (AMD EPYC).", "Our DFT code, r²SCAN DFPT Γ-point phonons, permittivity and Born charges with their ground state (10 atoms, 32 k-points, further k-points of its own for the field's response): 18 s on 16 vCPUs (AMD EPYC).", "pydefect, finite-size charge corrections, 11 runs: 2 to 3 s each on 4 vCPUs, summing to 23 s.", "Its runs, timed or not, include those on the perfect crystal, and the semilocal search for the defect's structures."]}}